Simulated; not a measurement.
{"formula": "InAl7N8", "space_group": "Cm", "property": "pair of antisites", "of": {"defect": "Al and In on each other's sites", "charge": 0}, "method": {"name": "r²SCAN supercell, relaxed in a fixed cell", "program": "dft", "known_error": "It wasn't checked against measurement; in seven tests a larger cell changed it by up to 0.34 eV, and may change it by more where the two atoms aren't neighbours or leave their sites."}, "notes": ["Two nearby atoms of unlike elements, from among Al and In, were exchanged in a supercell of 96 atoms that repeats every 10.2 Å, and all atoms were relaxed in the fixed cell.", "Only the neutral defect was calculated, though in a crystal with a gap a charged one may cost less.", "An element's sites are numbered in the order in which the structure lists them.", "The remaining notes are on the crystal's structure and ground state.", "The gap in r²SCAN is typically 20 to 30% too narrow, by our tests."], "caution": "Some of these results are doubtful; see the notes after them.", "structure": {"cell": {"a": 10.17, "b": 6.314, "c": 7.463, "beta": 132.77}, "sites": [["In", "2a", 0, 0, 0], ["Al", "2a", 0.0872, 0, 0.6678], ["Al", "2a", 0.5007, 0, 0.0077], ["Al", "2a", 0.5767, 0, 0.6676], ["Al", "4b", 0.2497, 0.2528, 0.5039], ["Al", "4b", 0.3372, 0.2498, 0.1753], ["N", "2a", 0.2086, 0, 0.0022], ["N", "2a", 0.277, 0, 0.6696], ["N", "2a", 0.6919, 0, 0.0059], ["N", "2a", 0.7505, 0, 0.6437], ["N", "4b", 0.0273, 0.2674, 0.1858], ["N", "4b", 0.4389, 0.2528, 0.5055]], "relaxed_in": "r²SCAN", "starting_structure": "an ordered model of a disordered alloy, made by putting other elements into a structure from the Materials Project or the Crystallography Open Database and relaxing it with the learned potential PET-OMat"}, "values": {"energy_to_exchange_two_nearby_atoms_eV": -0.67}, "ground_state": {"method": "r²SCAN", "program": "dft", "energy_above_hull_meV_per_atom": 46, "magnetic_order": "none"}, "notes_on_the_results": {"notes": ["The cheapest pair is Al1–In (3.15 Å), whose exchange takes −0.67 eV. Since that is below zero, the crystal is lower with some atoms exchanged than in this order.", "The mean distance to the atoms that were nearest to each site goes from 1.91 to 2.13 Å with In on Al1's site (4 N) and from 2.09 to 1.88 Å with Al on In's site (4 N). The distances that shorten by 0.4 Å or more, to under 3.6 Å, are 2 N–N from 3.40 to 2.98 Å.", "The crystal's gap in r²SCAN is 3.78 eV, and the swap leaves no level deep in it, and no free electrons or holes.", "A learned potential (PET-OMat) gave DFT its first guesses, and found no other low minimum by pushing the atoms around this pair, leaving aside any in which it goes back. Also relaxed: Al3–In (3.19 Å), at the same energy; Al2–In (3.16 Å), 0.09 eV higher; Al5–In (3.14 Å), 0.12 eV higher; Al4–In (3.19 Å), 0.36 eV higher; Al4–In (3.13 Å), 0.36 eV higher."]}, "run_times": {"this_property": ["The learned potential PET-OMat, relaxations of a supercell with an antisite pair (96 atoms, 6 defect positions): 42 s on 16 vCPUs (AMD EPYC).", "r²SCAN relaxation in a fixed cell, 7 runs (96 atoms, 6 k-points): from 17 s (4 steps) to 25 s (5 steps) on 16 vCPUs (AMD EPYC), summing to 2.5 min.", "r²SCAN single point, 16 runs (96 atoms): from 25 s (6 k-points, spin-polarised) to 55 s (3×3×3 k-mesh) on 16 vCPUs (AMD EPYC), summing to 9.3 min.", "r²SCAN single point, 2 runs (16 atoms): 5 s (36 k-points) and 13 s (162 k-points) on 4 vCPUs (AMD EPYC).", "Together these used 3.4 vCPU-hours.", "Its runs, timed or not, include those on the perfect crystal."]}}